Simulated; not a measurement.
{"formula": "C8H16N4O5", "space_group": "P2_1", "property": "refractive index and optical absorption", "method": {"name": "r²SCAN+rVV10 by independent particles, moved to HSE06's gap, without excitons, local fields, phonons or spin–orbit coupling", "program": "dft", "known_error": "In our tests on three crystals of molecules or rare-gas atoms the refractive index was 6 to 9% too high, partly because their relaxed cells are denser than the measured ones."}, "notes": ["Local fields, which are strong in a molecule or a molecular ion, would lower the index most along its bonds, and can halve the birefringence, though they hardly changed a carbonate's.", "The onsets rest on HSE06's gap, which is too narrow in such crystals, and leave out excitons, which lower a real edge and so take back much of that error, or reverse it. In our two tests, that gap lay 0.3 and 0.4 eV above the measured edge of absorption.", "Coordinates of k are in the reciprocal axes of the conventional cell.", "The remaining notes are on the crystal's structure and ground state.", "In a crystal of molecules, the gap in r²SCAN+rVV10 was typically 35 to 45% narrower than by G₀W₀ in our tests."], "values": {"refractive_index_at_long_wavelengths": 1.64, "electronic_permittivity": 2.71, "refractive_index_at_589_nm": 1.67, "refractive_index_at_589_nm_by_polarisation": {"along b": 1.61, "at 41° from a": 1.67, "at 31° from c": 1.72}, "birefringence_at_long_wavelengths": 0.109, "birefringence_at_589_nm": 0.114, "abbe_number": 45, "onset_of_direct_absorption_at_1_per_μm_eV": 5.73, "onset_above_band_gap_eV": 0.05, "onset_of_direct_absorption_at_10_per_μm_eV": 5.87, "direct_absorption_at_589_nm_per_μm": 0, "efficiency_of_an_ideal_solar_cell_0.5_μm_thick_by_direct_absorption_percent": 0.0}, "structure": {"cell": {"a": 5.972, "b": 7.171, "c": 12.685, "beta": 100.52}, "sites": [["C", "2a", 0.0224, 0, 0.3401], ["C", "2a", 0.0662, 0.3351, 0.7339], ["C", "2a", 0.1593, 0.574, 0.2167], ["C", "2a", 0.2032, 0.9204, 0.5383], ["C", "2a", 0.205, 0.9465, 0.4311], ["C", "2a", 0.2791, 0.3926, 0.8151], ["C", "2a", 0.3659, 0.5276, 0.1678], ["C", "2a", 0.4534, 0.3686, 0.483], ["H", "2a", 0.0571, 0.6723, 0.9569], ["H", "2a", 0.0651, 0.937, 0.5818], ["H", "2a", 0.0806, 0.1111, 0.2921], ["H", "2a", 0.1208, 0.5583, 0.6283], ["H", "2a", 0.1216, 0.2238, 0.6852], ["H", "2a", 0.1421, 0.2283, 0.9868], ["H", "2a", 0.2213, 0.8466, 0.189], ["H", "2a", 0.2087, 0.9408, 0.9892], ["H", "2a", 0.275, 0.3332, 0.4696], ["H", "2a", 0.3275, 0.549, 0.0813], ["H", "2a", 0.3127, 0.2422, 0.1601], ["H", "2a", 0.4463, 0.848, 0.019], ["H", "2a", 0.4252, 0.8099, 0.8481], ["H", "2a", 0.4899, 0.9255, 0.3498], ["H", "2a", 0.5066, 0.6189, 0.2009], ["H", "2a", 0.4939, 0.3209, 0.2751], ["O", "2a", 0.0471, 0.4522, 0.2514], ["O", "2a", 0.1012, 0.1413, 0.0406], ["O", "2a", 0.2818, 0.3689, 0.9135], ["O", "2a", 0.2968, 0.8333, 0.9713], ["O", "2a", 0.4437, 0.4551, 0.7766], ["N", "2a", 0.113, 0.7578, 0.2171], ["N", "2a", 0.4172, 0.8712, 0.591], ["N", "2a", 0.4259, 0.912, 0.4197], ["N", "2a", 0.4402, 0.3345, 0.1909]], "relaxed_in": "r²SCAN+rVV10", "starting_structure": "a measured one from the Crystallography Open Database"}, "ground_state": {"method": "r²SCAN+rVV10", "program": "dft", "energy_above_hull_meV_per_atom": 121, "magnetic_order": "none"}, "notes_on_the_results": {"notes": ["Every transition is moved up by 0.92 eV, which makes the least direct gap 5.68 eV, as in HSE06. That is also its band gap.", "The transition across r²SCAN+rVV10's least direct gap, at the zone-boundary point k = (0.5, 0, 0), is forbidden or nearly so: its Kane energy 2|p|²/m is under 0.01 eV. The first transition at that point whose mean Kane energy is 1 eV or more lies 0.70 eV higher.", "Some polarisation reaches 1 per μm at 5.70 eV, and at 5.79 eV all of them do, a spread of 0.08 eV. The first polarisation lies at 33° from c and the last along b, 90° apart.", "Up to 13 eV, the mean ε₂, smoothed by 0.1 eV, has peaks of 2.3 at 6.4 eV, 2.6 at 7.6 eV and 1.9 at 9.7 eV."]}, "run_times": {"this_property": ["HSE06 single point with band energies (66 atoms, 18 k-points, bands at 6 k-points): 61 s on 16 vCPUs (Intel Xeon).", "r²SCAN+rVV10 single point with independent-particle optics (66 atoms, 36 k-points, 18-point k-mesh for the optics, 240 bands, k·p interpolation between the k-points): 74 s on 16 vCPUs (Intel Xeon).", "r²SCAN+rVV10 single point with independent-particle optics (66 atoms, 36 k-points, 1 k-point for the optics, 100 empty bands): 61 s on 16 vCPUs (Intel Xeon).", "Together these used 52 vCPU-minutes."]}}